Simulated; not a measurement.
{"formula": "Rb2CdNp3O12", "space_group": "C2/c", "property": "relaxed structure and formation energy", "method": {"name": "r²SCAN", "program": "dft", "known_error": "On compounds of Pa to Cm in our tests, with or without rVV10, it missed over 50 measured formation enthalpies by 0.07 to 0.08 eV per atom and 147 volumes by 2.2% on average."}, "notes": ["A learned potential took the relaxation's first steps, and DFT finished it. No distortion of lower symmetry was looked for, except any that an order of spins or orbitals brings, so the crystal may be unstable against one.", "The values with spin–orbit coupling rest on a further run, with no atom moved and the spins started along c. All the others leave it out. With Pa to Cm we haven't tested the coupling's effect on the formation energy against measurement, and it can differ much between functionals and between programs.", "The hull is built from a list of measured and predicted phases of these elements, in the same method. Most of those were relaxed by a learned potential and then loosely by DFT, which in a few left the potential's cell as it was.", "In our tests the cohesive energies of Th to Cm missed by up to 1 eV per atom.", "A label such as Np1 counts that element's sites, in the structure's order.", "The formation energy is relative to bcc Rb, hcp Cd, α-Np and O₂ molecules.", "Our list of phases has no other structure of this formula, so none was compared.", "A partly filled 5f shell has several states in r²SCAN, and a calculation can end in one that is up to 0.1 eV per atom above the lowest, with another gap and another ranking of the magnetic orders. An order of the 5f electrons can distort a crystal far more here than it really does: in our tests it strained a cubic one by 3.5%.", "The moments on neptunium are the spins alone, without the orbital moment, which opposes the spin and is usually as large or larger. The real moments on neptunium, and their order, may be quite different, or they may vanish.", "Neptunium has no stable isotope, so this crystal is radioactive.", "Its band edges weren't searched for again with spin–orbit coupling, so its gap with that may be too wide. Its two gaps alone don't show whether spin–orbit coupling has inverted the bands.", "With spin–orbit coupling a gap in r²SCAN is usually too narrow, unless the bands are inverted, so it needn't be nearer the real one than the gap without.", "r²SCAN can choose the wrong magnetic order, or give one to a crystal that really has none."], "caution": "Some of these results are doubtful; see the notes after them.", "structure": {"cell": {"a": 12.883, "b": 7.971, "c": 13.826, "beta": 110.21}, "sites": [["Rb", "8f", 0.1836, 0.1815, 0.3133], ["Cd", "4c", 0.25, 0.25, 0], ["Np", "4a", 0, 0, 0], ["Np", "4b", 0, 0.5, 0], ["Np", "4e", 0, 0.7573, 0.25], ["O", "8f", 0.0238, 0.0494, 0.658], ["O", "8f", 0.0249, 0.2629, 0.4625], ["O", "8f", 0.0253, 0.4265, 0.6553], ["O", "8f", 0.1512, 0.0391, 0.0347], ["O", "8f", 0.1518, 0.2395, 0.8265], ["O", "8f", 0.152, 0.4585, 0.0377]], "relaxed_in": "r²SCAN", "before_relaxation": {"source": "a calculated one from the Alexandria database", "space_group": "R-3m", "cell": {"a": 8.004, "c": 18.378}, "sites": [["Rb", "6c", 0, 0, 0.3765], ["Cd", "3a", 0, 0, 0], ["Np", "9d", 0.5, 0, 0.5], ["O", "18h", 0.1278, 0.8722, 0.1815], ["O", "18h", 0.1424, 0.8576, 0.935]]}}, "values": {"formation_energy_eV_per_atom": -2.532, "energy_above_hull_meV_per_atom": 55, "cohesive_energy_eV_per_atom": 5.3, "band_gap_eV": 0.62, "gap_is_direct": false, "least_direct_gap_eV": 0.63, "density_g_per_cm3": 5.91, "volume_Å3_per_atom": 18.51, "magnetic_order": "ferromagnetic", "kind_of_order_is_decided_in_this_method": false, "net_moment_μB_per_formula_unit": 1.0, "formation_energy_with_spin_orbit_eV_per_atom": -2.585, "band_gap_with_spin_orbit_eV": 0.39, "dimensions_of_bonding": 3, "is_polar": false, "nearest_neighbours_Å": {"Np–O": 1.86, "Cd–O": 2.25, "Rb–O": 2.98}, "neighbours": {"Rb": "9 O at 2.98 to 3.74 Å [4 more O at 3.89 to 3.98 Å]", "Cd": "6 O (2 at 2.25, 2 at 2.26 and 2 at 2.29 Å) [CdO₆ octahedron, angles 83 to 97°]", "Np1": "6 O (2 at 1.86, 2 at 2.14 and 2 at 2.21 Å, the nearest two 180° apart) [NpO₆ octahedron, uneven bonds, angles 85 to 95°]", "Np2 and Np3": "6 O at 1.87 to 2.14 Å [NpO₆ octahedron, uneven bonds, angles 85 to 93°]", "O1": "2 Np at 2.09 and 2.14 Å (139° apart) and 2 Rb at 3.03 and 3.38 Å", "O2 and O3": "2 Np at 2.01 to 2.21 Å (141 to 146° apart) and 1 Rb at 3.43 to 3.72 Å", "O4 and O5": "1 Np at 1.86 to 1.87 Å, 1 Cd at 2.26 to 2.29 Å and 2 Rb at 3.39 to 3.74 Å", "O6": "1 Np at 1.87 Å, 1 Cd at 2.25 Å and 1 Rb at 2.98 Å"}, "shortest_distances_of_other_pairs_Å": {"Cd–Np": 3.79, "Np–Np": 3.96}, "lowest_mixture_of_other_formulas": [{"formula": "Rb2Np2O7", "space_group": "Imma", "share_of_atoms": 0.611, "formation_energy_eV_per_atom": -2.879, "structure_is_by_analogy": true}, {"formula": "CdNpO4", "space_group": "Cmmm", "share_of_atoms": 0.333, "formation_energy_eV_per_atom": -2.478, "structure_is_by_analogy": true}, {"formula": "O2", "space_group": "C2/m", "share_of_atoms": 0.056, "formation_energy_eV_per_atom": -0.028, "structure_is_from": "the Materials Project"}], "energy_above_that_mixture_meV_per_atom": 55}, "notes_on_the_results": {"notes": ["The crystal's relaxation began in space group R-3m with 18 atoms in the primitive cell, and didn't keep that symmetry.", "Through its 6 O, Cd shares corners with 6 Np. Through its 6 O, each Np shares corners with 2 Cd and 4 Np (Np–O–Np 139 to 146°). That count leaves out Rb.", "The magnetic order is undecided, since the orders that were compared may have ended in different structures or states.", "The band gap runs from the top of the valence bands at the zone-boundary point k = (0.5, 0.5, −0.5) in the majority spin to the bottom of the conduction bands at Γ in the other. The least direct gap within one spin lies at the zone-boundary point k = (0.5, 0.5, 0). r²SCAN puts the filled 5f levels of neptunium too high and the empty ones too low, so the real gap may be much wider than r²SCAN's, as it was by 1.5 to 2 eV in our tests of three dioxides. Here k is in the reciprocal axes of the conventional cell."]}, "run_times": {"relaxation_and_ground_state": ["The learned potential PET-OMat, first guess at the structure, which DFT may not use (18 atoms): 13 s on 4 vCPUs (AMD EPYC).", "r²SCAN single point, 3 runs (18 atoms): from 29 s (108 k-points, light settings) to 78 s (98 k-points, spin-polarised, light settings) on 4 vCPUs (Intel Xeon), summing to 2.8 min.", "r²SCAN single point, 14 runs (spin-polarised): from 16 s (36 atoms, 49 k-points, light settings) to 7.0 min (36 atoms, 54 k-points, light settings) on 16 vCPUs, summing to 26 min.", "r²SCAN relaxation, 7 runs (spin-polarised): from 84 s (18 atoms, 5×5×5 k-mesh, 7 steps) to 70 min (36 atoms, 36 k-points, 29 steps) on 16 vCPUs, summing to 2.4 h.", "r²SCAN single point with band energies, 3 runs (36 atoms, spin-polarised): from 94 s (24 k-points, bands at 14 k-points) to 7.1 min (64 k-points, bands at 77 k-points) on 16 vCPUs, summing to 14 min.", "r²SCAN+SOC single point with band energies (36 atoms, 24 k-points, bands at 14 k-points): 25 min on 16 vCPUs (Intel Xeon).", "Together these used 55 vCPU-hours."]}}